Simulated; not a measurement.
{"formula": "Co3TeO6", "space_group": "C2/c", "property": "band gap", "method": {"name": "HSE06, without phonons or spin–orbit coupling, but for the values that name the coupling", "program": "dft", "known_error": "In our tests on 44 magnetic insulators of 3d metals, HSE06 missed the measured gap, mostly an edge of absorption, by 0.7 eV on average, and was usually too wide."}, "notes": ["Excitations within a partly filled d shell can absorb light far below this gap.", "That is with the moments along c, and is only an estimate, since a magnet's band edges may be other states in the two methods.", "Coordinates of k are in the reciprocal axes of the conventional cell.", "The remaining notes are on the crystal's structure and ground state.", "r²SCAN+U can choose the wrong magnetic order, or give one to a crystal that really has none."], "values": {"band_gap_eV": 2.78, "gap_type": "direct", "valence_top_at": "Γ", "conduction_bottom_at": "Γ", "least_direct_gap_eV": 2.78, "band_gap_with_spin_orbit_eV": 2.78, "sizes_of_the_largest_moments_within_atomic_spheres_μB": {"Co": 2.61}}, "measured": ["Measured on Co3TeO6 (R3): ordered moment 2.87 μB (for Co, 1.5 K, neutron powder diffraction)."], "structure": {"cell": {"a": 14.821, "b": 8.857, "c": 10.382, "beta": 95.03}, "sites": [["Co", "4e", 0, 0.1893, 0.25], ["Co", "8f", 0.0247, 0.3456, 0.5379], ["Co", "8f", 0.1398, 0.1446, 0.7687], ["Co", "8f", 0.1637, 0.2929, 0.0544], ["Co", "8f", 0.2038, 0.1381, 0.4261], ["Te", "4a", 0, 0, 0], ["Te", "8f", 0.1617, 0.4996, 0.3006], ["O", "8f", 0.0705, 0.015, 0.1627], ["O", "8f", 0.0728, 0.1602, 0.9336], ["O", "8f", 0.0728, 0.1646, 0.4386], ["O", "8f", 0.0808, 0.486, 0.9377], ["O", "8f", 0.0936, 0.346, 0.2027], ["O", "8f", 0.1038, 0.3422, 0.6968], ["O", "8f", 0.2271, 0.338, 0.8901], ["O", "8f", 0.2372, 0.3506, 0.3955], ["O", "8f", 0.2493, 0.4733, 0.1698]], "relaxed_in": "r²SCAN+U (U = 2.3 eV on Co)", "starting_structure": "a measured one from the Crystallography Open Database"}, "ground_state": {"method": "r²SCAN+U", "program": "dft", "energy_above_hull_meV_per_atom": 0, "band_gap_eV": 1.9, "band_gap_with_spin_orbit_eV": 1.9, "magnetic_order": "antiferromagnetic"}, "notes_on_the_results": {"notes": ["The valence bands are as high at the zone-boundary point k = (0, 0, 0.5), to within 0.01 eV.", "Spin–orbit coupling doesn't change the gap in r²SCAN+U on this structure, and so is taken not to change HSE06's."]}, "run_times": {"this_property": ["HSE06 single point with band energies (60 atoms, 9 k-points, bands at 5 k-points, spin-polarised): 5.0 min on 32 vCPUs (Intel Xeon)."]}}